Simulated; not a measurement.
{"formula": "CsK4ReO6", "space_group": "C2/m", "property": "effective masses", "method": {"name": "r²SCAN without spin–orbit coupling or phonons, as the bare bands' conductivity masses, averaged over each edge's carriers at 300 K", "program": "The DFT code and BoltzTraP2 26.3.1", "known_error": "We have no test on bands as narrow as its holes', whose masses depend strongly on the functional, and whose real carriers often hop as small polarons, while in our tests the electrons' masses of 12 semiconductors were 8% off HSE06's."}, "notes": ["A carrier's mass is the harmonic mean over directions.", "The distance to the next band is the least at one k-point, among the states within 0.1 eV of the edge.", "Spin–orbit coupling on its heavy atoms can change the masses markedly.", "Coordinates of k are in the reciprocal axes of the conventional cell.", "The remaining notes are on the crystal's structure and ground state.", "The gap in r²SCAN is typically 20 to 30% too narrow, by our tests."], "values": {"electron_mass_mₑ": 1.5, "electron_masses_by_direction_mₑ": {"at 8° from [10−1]": 1.1, "at 7° from [101]": 1.5, "along b": 2.9}, "electron_density_of_states_mass_mₑ": 2.3, "effective_density_of_conduction_states_at_300_K_per_cm3": 8.9e+19, "conduction_bottom_at": "zone-boundary point k = (0.5, 0.5, −0.5)", "distance_to_the_next_conduction_band_eV": 0.26, "hole_mass_mₑ": 5.4, "hole_masses_by_direction_mₑ": {"along [101]": 1.9, "along b": 43, "at 2° from [10−1]": 50}, "hole_density_of_states_mass_mₑ": 14, "effective_density_of_valence_states_at_300_K_per_cm3": 1.4e+21, "valence_top_at": "zone-boundary point k = (0.5, 0.5, 0)", "distance_to_the_next_valence_band_eV": 0.04}, "structure": {"cell": {"a": 6.487, "b": 10.853, "c": 6.292, "beta": 106.09}, "sites": [["Cs", "2a", 0, 0, 0], ["K", "4g", 0, 0.3413, 0], ["K", "4h", 0, 0.1662, 0.5], ["Re", "2d", 0, 0.5, 0.5], ["O", "4i", 0.3164, 0, 0.6891], ["O", "8j", 0.1708, 0.3763, 0.6779]], "relaxed_in": "r²SCAN", "starting_structure": "a calculated one from the Open Quantum Materials Database"}, "ground_state": {"method": "r²SCAN", "program": "dft", "energy_above_hull_meV_per_atom": 15, "magnetic_order": "none"}, "run_times": {"this_property": ["r²SCAN single point with band energies (12 atoms, 48 k-points, bands at 75 k-points): 15 s on 4 vCPUs (Intel Xeon).", "r²SCAN single point with band energies, 4 runs (12 atoms, 48 k-points): from 12 s (bands at 265 k-points) to 17 s (bands at 320 k-points) on 16 vCPUs (Intel Xeon), summing to 58 s.", "BoltzTraP2, band interpolation and Boltzmann transport (12 atoms, 7 bands, 601 irreducible k-points): 8 s on 4 vCPUs (AMD EPYC).", "Together these used 17 vCPU-minutes."]}}